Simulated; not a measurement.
{"formula": "K2HgSnI4", "space_group": "C2/m", "property": "effective masses", "method": {"name": "r²SCAN+rVV10 without spin–orbit coupling or phonons, as the bare bands' conductivity masses, averaged over each edge's carriers at 300 K", "program": "The DFT code and BoltzTraP2 26.3.1", "known_error": "In our tests against HSE06 with spin–orbit coupling, r²SCAN's mean masses were 8% off for the electrons of 12 semiconductors and 13% off for the holes of nine, which were mostly too light."}, "notes": ["A carrier's mass is the harmonic mean over directions.", "The distance to the next band is the least at one k-point, among the states within 0.1 eV of the edge.", "Spin–orbit coupling on its heavy atoms can change the masses markedly.", "Coordinates of k are in the reciprocal axes of the conventional cell.", "The remaining notes are on the crystal's structure and ground state.", "The gap of a halide in r²SCAN+rVV10 is typically 25 to 35% too narrow, by our tests.", "With spin–orbit coupling a gap in r²SCAN+rVV10 is usually too narrow, so it needn't be nearer the real one than the gap without."], "values": {"electron_mass_mₑ": 0.67, "electron_masses_by_direction_mₑ": {"along b": 0.25, "at 6° from [10−1]": 2.4, "at 18° from [101]": 6.2}, "electron_density_of_states_mass_mₑ": 1.7, "effective_density_of_conduction_states_at_300_K_per_cm3": 5.6e+19, "conduction_bottom_at": "zone-boundary point k = (1, 0, 0)", "distance_to_the_next_conduction_band_eV": 0.63, "hole_mass_mₑ": 0.92, "hole_masses_by_direction_mₑ": {"at 8° from [101]": 0.61, "along b": 0.84, "at 16° from [10−1]": 2.2}, "hole_density_of_states_mass_mₑ": 1.6, "effective_density_of_valence_states_at_300_K_per_cm3": 4.9e+19, "valence_top_at": "near k = (0, 0.27, 0.48)", "distance_to_the_next_valence_band_eV": 0.41}, "structure": {"cell": {"a": 14.613, "b": 4.741, "c": 9.698, "beta": 109.48}, "sites": [["K", "4i", 0.3043, 0, 0.7935], ["Hg", "2a", 0, 0, 0], ["Sn", "2d", 0, 0.5, 0.5], ["I", "4i", 0.1249, 0, 0.4271], ["I", "4i", 0.36, 0, 0.1745]], "relaxed_in": "r²SCAN+rVV10", "starting_structure": "a calculated one from the Alexandria database"}, "ground_state": {"method": "r²SCAN+rVV10", "program": "dft", "energy_above_hull_meV_per_atom": 66, "magnetic_order": "none"}, "run_times": {"this_property": ["r²SCAN+rVV10 single point with band energies, 5 runs (8 atoms, 36 k-points): from 6 s (bands at 252 k-points) to 19 s (bands at 320 k-points) on 16 vCPUs, summing to 53 s.", "r²SCAN+rVV10 single point with band energies (8 atoms, 36 k-points, bands at 1 k-point): 10 s on 4 vCPUs (Intel Xeon).", "BoltzTraP2, band interpolation and Boltzmann transport (8 atoms, 3 bands, 563 irreducible k-points): 4 s on 4 vCPUs (AMD EPYC).", "Together these used 15 vCPU-minutes."]}}